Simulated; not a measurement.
{"formula": "Pd3Te2", "space_group": "Ibam", "property": "relaxed structure and formation energy", "method": {"name": "r²SCAN", "program": "our DFT code", "known_error": "On compounds other than oxides and halides in our tests, it missed measured formation enthalpies by 0.06 eV per atom and volumes by 1.6% on average. Its competing phases and elements may have used any of our builds. Put on one zero, their energies agreed within 0.13 meV per atom in nine of ten, but about one magnetic run in fifty ended in another state."}, "notes": ["A learned potential took the relaxation's first steps, and DFT finished it. No distortion of lower symmetry was looked for, except any that an order of spins or orbitals brings, so the crystal may be unstable against one.", "The values with spin–orbit coupling rest on a further run, with no atom moved. All the others leave it out. In our tests on six compounds, our DFT code and VASP differed by 0.01 eV per atom on average in the coupling's effect on the formation energy.", "The hull is built from a list of measured and predicted phases of these elements, in the same method. Most of those were relaxed by a learned potential and then loosely by DFT, which in a few left the potential's cell as it was.", "In our tests the cohesive energies of 22 transition metals missed by 0.4 eV per atom on average, and a compound carries its elements' errors in proportion.", "The states at the Fermi level are averaged over about 0.1 eV.", "A label such as Pd1 counts that element's sites, in the structure's order.", "The formation energy is relative to fcc Pd (ferromagnetic in r²SCAN, unlike the real metal; the moments lower that metal by about 10 meV per Pd atom) and trigonal Te."], "values": {"formation_energy_eV_per_atom": -0.338, "energy_above_hull_meV_per_atom": 60, "cohesive_energy_eV_per_atom": 3.71, "band_gap_eV": 0.0, "states_at_fermi_level_per_eV_per_atom": 0.59, "unenhanced_sommerfeld_coefficient_mJ_per_K2_per_mol_of_atoms": 1.39, "density_g_per_cm3": 9.53, "volume_Å3_per_atom": 20.01, "magnetic_order": "none", "formation_energy_with_spin_orbit_eV_per_atom": -0.325, "band_gap_with_spin_orbit_eV": 0.0, "states_at_fermi_level_with_spin_orbit_per_eV_per_atom": 0.61, "dimensions_of_bonding": 3, "is_polar": false, "nearest_neighbours_Å": {"Pd–Te": 2.65}, "neighbours": {"Pd1": "4 Te at 2.68 Å and 6 Pd (2 at 2.78 and 4 at 2.95 Å) [PdTe₄ tetrahedron, angles 104 to 118°]", "Pd2": "5 Te (1 at 2.65, 1 at 2.76 and 3 at 2.88 Å) and 3 Pd (2 at 2.95 and 1 at 3.10 Å)", "Te": "7 Pd at 2.65 to 2.88 Å"}, "lowest_mixture_of_other_formulas": [{"formula": "Pd9Te4", "space_group": "P2_1/c", "share_of_atoms": 0.52, "formation_energy_eV_per_atom": -0.316, "structure_is_from": "the Materials Project"}, {"formula": "PdTe", "space_group": "P6_3/mmc", "share_of_atoms": 0.48, "formation_energy_eV_per_atom": -0.351, "structure_is_from": "the Materials Project"}], "energy_above_that_mixture_meV_per_atom": -5}, "measured": ["Measured on Pd3Te2 (Rh3Te2 type, Cmcm): density 9.87 g/cm³ (X-ray density, X-ray diffraction)."], "structure": {"cell": {"a": 6.565, "b": 10.977, "c": 5.554}, "sites": [["Pd", "4a", 0, 0, 0.25], ["Pd", "8j", 0.1493, 0.3904, 0], ["Te", "8j", 0.2509, 0.146, 0]], "relaxed_in": "r²SCAN", "before_relaxation": {"source": "a calculated one from the Alexandria database", "space_group": "Ibam", "cell": {"a": 6.624, "b": 11.106, "c": 5.516}, "sites": [["Pd", "4a", 0, 0, 0.25], ["Pd", "8j", 0.1415, 0.3915, 0], ["Te", "8j", 0.2466, 0.1487, 0]]}}, "notes_on_the_results": {"notes": ["Through its 4 Te, Pd1 shares edges with 6 Pd, and corners with 12 Pd (Pd–Te–Pd 116 to 124°). Through its 5 Te, Pd2 shares edges with 9 Pd, and corners with 12 Pd (Pd–Te–Pd 113 to 179°).", "The crystal lies 60 meV per atom above another structure of this formula, one from OQMD in space group R32. That structure has a formation energy of −0.398 eV per atom and 21.6 Å³ per atom, and is listed with 5 atoms in its primitive cell. On its own mesh of k-points, that structure's gap is zero in r²SCAN.", "Another structure of this formula, one from the Materials Project in space group Cmcm, lies 3 meV per atom above the crystal, which counts as a tie, and has nearly the same volume.", "No lower state came from starting with parallel spins."]}, "run_times": {"relaxation_and_ground_state": ["The learned potential PET-MAD, first guess at the structure, which DFT may not use (10 atoms): 15 s on 4 vCPUs (AMD EPYC).", "Our DFT code, r²SCAN single point, 5 runs (10 atoms): from 13 s (160 k-points, light settings) to 26 s (480 k-points) on 4 vCPUs (AMD EPYC), summing to 89 s.", "Our DFT code, r²SCAN relaxation, 2 runs (10 atoms): 16 s (240 k-points, 8 steps) and 20 s (480 k-points, 7 steps) on 16 vCPUs (AMD EPYC).", "Our DFT code, r²SCAN single point with band energies (10 atoms, 240 k-points, bands at 181 k-points): 14 s on 16 vCPUs (AMD EPYC).", "Our DFT code, r²SCAN single point with density of states (10 atoms, 135 k-points, 1,080-point k-mesh for the density of states): 12 s on 16 vCPUs (AMD EPYC).", "Our DFT code, r²SCAN+SOC single point with density of states (10 atoms, 135 k-points, 1,080-point k-mesh for the density of states): 39 s on 16 vCPUs (AMD EPYC).", "Together these used 34 vCPU-minutes."]}}